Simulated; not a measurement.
{"formula": "Pd2VO6", "space_group": "P4_2/mnm", "property": "relaxed structure and formation energy", "method": {"name": "r²SCAN", "program": "dft", "known_error": "On oxides and halides in our tests, it missed measured formation enthalpies by 0.07 eV per atom and volumes by 1% on average. Its competing phases and elements may have used any of our builds. Put on one zero, their energies agreed within 0.13 meV per atom in nine of ten, but about one magnetic run in fifty ended in another state."}, "notes": ["A learned potential took the relaxation's first steps, and DFT finished it. No distortion of lower symmetry was looked for, except any that an order of spins or orbitals brings, so the crystal may be unstable against one.", "The hull is built from a list of measured and predicted phases of these elements, in the same method. Most of those were relaxed by a learned potential and then loosely by DFT, which in a few left the potential's cell as it was.", "In our tests the cohesive energies of 22 transition metals missed by 0.4 eV per atom on average, and a compound carries its elements' errors in proportion.", "A label such as O1 counts that element's sites, in the structure's order.", "The formation energy is relative to fcc Pd (ferromagnetic in r²SCAN, unlike the real metal; the moments lower that metal by about 10 meV per Pd atom), bcc V and O₂ molecules.", "Our list of phases has no other structure of this formula, so none was compared.", "Its gap is called direct or indirect in the zone of the magnetic cell, which is twice as large as the crystal's primitive cell and folds its bands.", "r²SCAN can choose the wrong magnetic order, or give one to a crystal that really has none."], "caution": "Some of these results are doubtful; see the notes after them.", "values": {"formation_energy_eV_per_atom": -1.206, "energy_above_hull_meV_per_atom": 48, "cohesive_energy_eV_per_atom": 4.53, "band_gap_eV": 0.08, "gap_is_direct": false, "least_direct_gap_eV": 0.28, "density_g_per_cm3": 6.42, "volume_Å3_per_atom": 10.34, "magnetic_order": "antiferromagnetic", "kind_of_order_is_decided_in_this_method": true, "net_moment_μB_per_formula_unit": 0.0, "dimensions_of_bonding": 3, "is_polar": false, "nearest_neighbours_Å": {"V–O": 1.89, "Pd–O": 1.99}, "neighbours": {"Pd": "6 O at 1.99 Å [PdO₆ octahedron, angles 75 to 102°]", "V": "6 O (4 at 1.89 and 2 at 1.91 Å) [VO₆ octahedron, angles 80 to 100°]", "O1": "1 V at 1.91 Å and 2 Pd at 1.99 Å", "O2": "1 V at 1.89 Å and 2 Pd at 1.99 Å"}, "shortest_distances_of_other_pairs_Å": {"Pd–V": 3.03, "Pd–Pd": 3.05}, "lowest_mixture_of_other_formulas": [{"formula": "V2O5", "space_group": "P4/n", "share_of_atoms": 0.389, "formation_energy_eV_per_atom": -2.478, "structure_is_from": "our own calculations"}, {"formula": "PdO2", "space_group": "Pnnm", "share_of_atoms": 0.333, "formation_energy_eV_per_atom": -0.449, "structure_is_by_analogy": true}, {"formula": "Pd2O3", "space_group": "Cmmm", "share_of_atoms": 0.278, "formation_energy_eV_per_atom": -0.51, "structure_is_from": "OQMD"}], "energy_above_that_mixture_meV_per_atom": 48}, "structure": {"cell": {"a": 4.522, "c": 9.105}, "sites": [["Pd", "4e", 0, 0, 0.3327], ["V", "2a", 0, 0, 0], ["O", "4f", 0.2994, 0.2994, 0], ["O", "8j", 0.3108, 0.3108, 0.3409]], "relaxed_in": "r²SCAN", "before_relaxation": {"source": "a calculated one from the Alexandria database", "space_group": "P4_2/mnm", "cell": {"a": 4.578, "c": 9.311}, "sites": [["Pd", "4e", 0, 0, 0.3325], ["V", "2a", 0, 0, 0], ["O", "4f", 0.3002, 0.3002, 0], ["O", "8j", 0.3099, 0.3099, 0.3391]]}}, "notes_on_the_results": {"notes": ["Through its 6 O, Pd shares edges with 1 Pd and 1 V, and corners with 4 Pd (Pd–O–Pd 125°) and 4 V. Through its 6 O, V shares edges with 2 Pd, and corners with 8 Pd.", "The V₂O₅ in the mixture lies 12 meV per atom below a measured form, which is in space group Pmmn (COD 2020756).", "Without a U, the gap in r²SCAN of a compound with moments on an open d shell can be several times too narrow."]}, "run_times": {"relaxation_and_ground_state": ["The learned potential PET-OMat, first guess at the structure, which DFT may not use (18 atoms): 8 s on 4 vCPUs (AMD EPYC).", "r²SCAN single point, 9 runs (18 atoms): from 10 s (144 k-points, light settings) to 31 s (144 k-points, spin-polarised, light settings) on 4 vCPUs (AMD EPYC), summing to 3.0 min.", "r²SCAN single point, 8 runs (spin-polarised): from 9 s (36 atoms, 72 k-points, light settings) to 69 s (36 atoms, 256 k-points) on 16 vCPUs (AMD EPYC), summing to 2.6 min.", "r²SCAN relaxation, 3 runs: from 11 s (18 atoms, 192 k-points, 6 steps) to 33 s (36 atoms, 60 k-points, spin-polarised, 5 steps) on 16 vCPUs (AMD EPYC), summing to 65 s.", "r²SCAN single point with band energies, 3 runs (36 atoms, 256 k-points, spin-polarised): from 52 s (bands at 25 k-points) to 2.2 min (bands at 140 k-points) on 16 vCPUs (AMD EPYC), summing to 5.0 min.", "Together these used 2.5 vCPU-hours."]}}